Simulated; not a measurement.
{"material": "amorphous Zr₀.₇Mg₀.₃O₁.₇ on GaN", "family": "amorphous insulators on GaN and silicon carbide", "design": {"channel": "GaN", "host": "Zr", "guest": "Mg", "share": 0.3, "nitrogen": 0}, "what": "one cell of amorphous Zr₀.₇Mg₀.₃O₁.₇", "formula": "Mg12Zr28O68", "method": "Quenched from the melt with the learned potential PET-MAD, which also gave the vibrations, and relaxed with its cell in r²SCAN (our DFT code). The gap with vibrations is from one snapshot, so its difference from the gap at rest is noisy. A gap is at Γ. It passes over one filled level for every 20 anions, and up to as many empty ones that are spread over fewer than ten atoms. The optical permittivity is from r²SCAN in VASP.", "check_against_measurements": {"summary": "Barriers for holes were compared with 18 photoemission values from three groups, mostly of simple oxides on GaN. A change of insulator within one group's values was 0.63 eV off, against 1.03 eV for predicting no change, but among the metal oxides alone it was hardly better than predicting no change. Barriers for electrons failed the same check (1.6 eV off, no better than no change), and oxynitrides, the interface's own dipole and the other properties are unchecked.", "properties": {"barrier for holes": {"bar": "missed, with an error in a change of 0.63 eV, where 0.5 was allowed and predicting no change gives 1.03", "least_change_taken_as_resolved": "0.65 eV"}}, "failed": {"barrier for electrons": "an error in a change of 1.63 eV, against a bar of 0.50 and 1.60 for predicting no change"}}, "caveats": ["The hybrid's gaps of these glasses can miss those of real films by about 2 eV either way. Silica's is 9.9 eV against a measured 8.9 (Afanas'ev and Stesmans, 2000), and MgO's barriers on GaN are 2.3 eV for holes and 0.1 for electrons, against a measured 1.2 and 2.8 (Supardan and colleagues, 2019)."], "caution": "Some of these results are doubtful; see the notes after them.", "quench_ps": 13.8, "partly_crystallised": false, "density_g_cm3": 4.817, "optical_permittivity_zz": 4.144, "gap_ev": {"r2scan": 4.205, "hse06": 5.293, "dielectric_dependent_pbe0": 5.977, "dielectric_dependent_pbe0_with_vibrations": 5.538}, "cations": {"Mg": {"anions_around": 5.417, "median_bond_angstrom": 2.069}, "Zr": {"anions_around": 6.464, "median_bond_angstrom": 2.138}}, "largest_force_left_ev_angstrom": 0.048, "structure_from_learned_potential": {"lattice_angstrom": [[11.106, 0.0, 0.0], [0.0, 11.106, 0.0], [0.0, 0.0, 11.106]], "sites_fractional": [["O", 0.3941, 0.8061, 0.7733], ["O", 0.8172, 0.6978, 0.2534], ["Mg", 0.132, 0.2263, 0.2971], ["O", 0.6022, 0.6323, 0.1717], ["O", 0.1892, 0.4162, 0.0725], ["O", 0.9012, 0.1833, 0.0753], ["O", 0.0247, 0.6829, 0.0833], ["O", 0.8906, 0.8273, 0.7722], ["O", 0.8648, 0.8715, 0.0006], ["Zr", 0.6459, 0.2295, 0.5388], ["O", 0.3787, 0.5205, 0.3778], ["Zr", 0.0619, 0.2882, 0.0208], ["O", 0.9429, 0.4102, 0.0992], ["Zr", 0.8242, 0.4788, 0.8936], ["O", 0.2729, 0.7874, 0.5256], ["Zr", 0.756, 0.9347, 0.8461], ["O", 0.0156, 0.2974, 0.5788], ["Zr", 0.6528, 0.5073, 0.6225], ["Zr", 0.1588, 0.4093, 0.5353], ["O", 0.6266, 0.9174, 0.7127], ["O", 0.9496, 0.6135, 0.8524], ["O", 0.6915, 0.1797, 0.1744], ["Zr", 0.2816, 0.5391, 0.9657], ["Zr", 0.4827, 0.0284, 0.0279], ["Zr", 0.9255, 0.1107, 0.488], ["Mg", 0.4006, 0.4231, 0.6889], ["O", 0.5135, 0.8161, 0.5422], ["O", 0.8431, 0.7096, 0.5066], ["Zr", 0.3633, 0.1829, 0.4693], ["O", 0.6334, 0.5279, 0.8546], ["Zr", 0.4092, 0.6624, 0.4889], ["Zr", 0.0164, 0.7785, 0.9228], ["Zr", 0.5116, 0.2626, 0.2064], ["Mg", 0.9951, 0.029, 0.1143], ["Mg", 0.4428, 0.7014, 0.1433], ["O", 0.8734, 0.9605, 0.2382], ["O", 0.723, 0.4049, 0.4811], ["O", 0.7132, 0.3554, 0.9919], ["O", 0.4678, 0.2013, 0.0433], ["Mg", 0.9038, 0.4026, 0.4703], ["O", 0.6538, 0.4045, 0.2192], ["O", 0.3077, 0.3139, 0.5852], ["Zr", 0.546, 0.6958, 0.8116], ["Mg", 0.9312, 0.5706, 0.1746], ["O", 0.7022, 0.6838, 0.6915], ["O", 0.4971, 0.0626, 0.2248], ["O", 0.7777, 0.586, 0.0401], ["Mg", 0.2863, 0.8517, 0.9313], ["Mg", 0.1241, 0.6756, 0.492], ["O", 0.2491, 0.5654, 0.5838], ["Zr", 0.3993, 0.9151, 0.2845], ["O", 0.2221, 0.9092, 0.2874], ["O", 0.011, 0.5332, 0.5429], ["Zr", 0.6976, 0.0166, 0.2681], ["O", 0.2748, 0.63, 0.1572], ["O", 0.2009, 0.6893, 0.8944], ["O", 0.4791, 0.5867, 0.6612], ["O", 0.6388, 0.0421, 0.9464], ["Zr", 0.6962, 0.8215, 0.5599], ["Zr", 0.4456, 0.9499, 0.6386], ["O", 0.3358, 0.2723, 0.2832], ["O", 0.9426, 0.2349, 0.3431], ["O", 0.1114, 0.8924, 0.0532], ["O", 0.5299, 0.2432, 0.3972], ["O", 0.7463, 0.1188, 0.4146], ["O", 0.4545, 0.6253, 0.9706], ["Zr", 0.8317, 0.3065, 0.2036], ["Mg", 0.2346, 0.7228, 0.7063], ["O", 0.0329, 0.0743, 0.6643], ["O", 0.3934, 0.9976, 0.4463], ["O", 0.2811, 0.0359, 0.6351], ["O", 0.3087, 0.4421, 0.8314], ["O", 0.7021, 0.8701, 0.3815], ["Zr", 0.9001, 0.8328, 0.3773], ["O", 0.3784, 0.8663, 0.0915], ["Mg", 0.7465, 0.18, 0.9819], ["Mg", 0.2054, 0.9617, 0.4644], ["O", 0.8386, 0.9434, 0.5538], ["Zr", 0.1549, 0.7697, 0.1838], ["O", 0.146, 0.4048, 0.3555], ["Zr", 0.1986, 0.0599, 0.7902], ["O", 0.1182, 0.1642, 0.1356], ["O", 0.435, 0.748, 0.3188], ["O", 0.8129, 0.1959, 0.6169], ["O", 0.1102, 0.1993, 0.8598], ["Zr", 0.2912, 0.4502, 0.2435], ["O", 0.028, 0.9498, 0.4522], ["O", 0.5639, 0.3544, 0.6537], ["Zr", 0.9461, 0.2147, 0.7451], ["O", 0.8213, 0.4774, 0.7016], ["O", 0.8406, 0.0984, 0.8422], ["O", 0.132, 0.8981, 0.8171], ["O", 0.6522, 0.7876, 0.9262], ["Zr", 0.5968, 0.4951, 0.0408], ["O", 0.1912, 0.1423, 0.4329], ["O", 0.4391, 0.431, 0.1223], ["Mg", 0.9946, 0.9042, 0.6495], ["O", 0.0655, 0.7406, 0.6443], ["O", 0.5129, 0.118, 0.6024], ["Zr", 0.741, 0.767, 0.0954], ["O", 0.0541, 0.7263, 0.3324], ["O", 0.3466, 0.0212, 0.8939], ["O", 0.61, 0.6146, 0.4669], ["Zr", 0.9133, 0.642, 0.6696], ["O", 0.6222, 0.8912, 0.1476], ["O", 0.8632, 0.472, 0.3082], ["Zr", 0.6992, 0.5569, 0.3206], ["O", 0.9406, 0.3432, 0.8723]]}, "structure_after_r2scan": {"lattice_angstrom": [[10.975, 0.054, -0.25], [0.054, 11.082, 0.201], [-0.25, 0.201, 11.159]], "sites_fractional": [["O", 0.3828, 0.7892, 0.7743], ["O", 0.8122, 0.6872, 0.2683], ["Mg", 0.1407, 0.2248, 0.2804], ["O", 0.5938, 0.622, 0.1832], ["O", 0.1912, 0.4128, 0.0629], ["O", 0.9031, 0.1822, 0.0698], ["O", 0.9929, 0.7011, 0.1013], ["O", 0.8981, 0.8173, 0.7794], ["O", 0.8748, 0.8953, 0.9874], ["Zr", 0.6428, 0.2171, 0.5397], ["O", 0.403, 0.5171, 0.3722], ["Zr", 0.0629, 0.2845, 0.0151], ["O", 0.9447, 0.4122, 0.0958], ["Zr", 0.8267, 0.479, 0.91], ["O", 0.2805, 0.8, 0.5314], ["Zr", 0.7565, 0.942, 0.8242], ["O", 0.0248, 0.3001, 0.5646], ["Zr", 0.6505, 0.5036, 0.6268], ["Zr", 0.1545, 0.4181, 0.5146], ["O", 0.5939, 0.8793, 0.7287], ["O", 0.9534, 0.6072, 0.8675], ["O", 0.6923, 0.1726, 0.1663], ["Zr", 0.2903, 0.5362, 0.9721], ["Zr", 0.4913, 0.024, 0.0189], ["Zr", 0.9516, 0.1353, 0.4771], ["Mg", 0.3964, 0.427, 0.6824], ["O", 0.5138, 0.8223, 0.5236], ["O", 0.8716, 0.7509, 0.5348], ["Zr", 0.3568, 0.1783, 0.4775], ["O", 0.64, 0.5276, 0.8584], ["Zr", 0.4149, 0.6658, 0.4812], ["Zr", 0.0215, 0.7814, 0.9208], ["Zr", 0.5088, 0.2524, 0.2035], ["Mg", 0.9943, 0.0217, 0.1021], ["Mg", 0.4462, 0.7098, 0.1429], ["O", 0.8749, 0.9401, 0.2237], ["O", 0.7028, 0.4089, 0.4808], ["O", 0.7166, 0.3546, 0.0048], ["O", 0.4611, 0.1944, 0.0419], ["Mg", 0.8829, 0.4092, 0.5089], ["O", 0.6459, 0.3917, 0.2201], ["O", 0.3003, 0.3165, 0.5815], ["Zr", 0.5554, 0.7017, 0.8125], ["Mg", 0.9269, 0.5609, 0.1887], ["O", 0.7136, 0.6776, 0.6918], ["O", 0.5062, 0.0532, 0.2268], ["O", 0.7765, 0.5845, 0.0553], ["Mg", 0.2861, 0.8525, 0.9273], ["Mg", 0.1278, 0.6901, 0.5115], ["O", 0.2579, 0.5683, 0.559], ["Zr", 0.3814, 0.9251, 0.277], ["O", 0.2008, 0.9131, 0.2808], ["O", 0.0111, 0.5387, 0.5481], ["Zr", 0.7026, 0.014, 0.2665], ["O", 0.275, 0.627, 0.1557], ["O", 0.199, 0.6913, 0.921], ["O", 0.4825, 0.5899, 0.6582], ["O", 0.6383, 0.0436, 0.9269], ["Zr", 0.6956, 0.8253, 0.5689], ["Zr", 0.4242, 0.9261, 0.6334], ["O", 0.3311, 0.2662, 0.2812], ["O", 0.9587, 0.2221, 0.3157], ["O", 0.1168, 0.8873, 0.0533], ["O", 0.5254, 0.2329, 0.3984], ["O", 0.7628, 0.1207, 0.4098], ["O", 0.4616, 0.6297, 0.9731], ["Zr", 0.8303, 0.3033, 0.1948], ["Mg", 0.2507, 0.669, 0.7284], ["O", 0.0297, 0.0795, 0.6652], ["O", 0.3735, 0.0023, 0.4344], ["O", 0.2779, 0.0449, 0.6281], ["O", 0.2964, 0.4952, 0.8054], ["O", 0.7212, 0.879, 0.3943], ["Zr", 0.9026, 0.8175, 0.3665], ["O", 0.3826, 0.8735, 0.0886], ["Mg", 0.7467, 0.179, 0.9736], ["Mg", 0.1909, 0.9621, 0.4576], ["O", 0.7871, 0.9648, 0.638], ["Zr", 0.1495, 0.764, 0.1855], ["O", 0.1475, 0.4135, 0.3364], ["Zr", 0.1983, 0.0672, 0.7828], ["O", 0.1273, 0.1538, 0.1236], ["O", 0.4181, 0.756, 0.312], ["O", 0.8248, 0.2269, 0.5948], ["O", 0.117, 0.2096, 0.8523], ["Zr", 0.3, 0.4522, 0.2442], ["O", 0.0044, 0.9499, 0.4691], ["O", 0.5611, 0.3464, 0.6541], ["Zr", 0.943, 0.2218, 0.7412], ["O", 0.8288, 0.4709, 0.6962], ["O", 0.8347, 0.1131, 0.831], ["O", 0.1291, 0.9113, 0.8257], ["O", 0.6725, 0.782, 0.9282], ["Zr", 0.5987, 0.4997, 0.0485], ["O", 0.17, 0.1439, 0.4332], ["O", 0.4321, 0.4272, 0.1104], ["Mg", 0.9818, 0.9051, 0.6504], ["O", 0.0835, 0.7281, 0.6749], ["O", 0.5121, 0.0996, 0.598], ["Zr", 0.7708, 0.7781, 0.0903], ["O", 0.0629, 0.7206, 0.3432], ["O", 0.3554, 0.0163, 0.8821], ["O", 0.6198, 0.625, 0.4707], ["Zr", 0.9207, 0.6397, 0.6838], ["O", 0.6403, 0.8917, 0.1378], ["O", 0.8572, 0.4549, 0.3175], ["Zr", 0.6889, 0.5427, 0.3275], ["O", 0.9338, 0.3397, 0.874]]}, "notes_on_the_results": {"known_limit": "Against 12 measured cases on GaN and SiC, ten of this method's conduction edges were within about 0.8 eV, as often high as low. MgO's was about 3 eV too low, and that of an oxide of Al and Ti 1.5 eV too high. So a change in the barrier for electrons between insulators was no better than predicting none. "}, "run_times": ["r²SCAN and HSE06 on the channel's crystal in our DFT code (4 atoms): 11 s on 16 vCPUs (Intel Xeon).", "melt, quench and vibrations of the glass with PET-MAD, 6 runs (108 atoms): 1,157 to 1,258 s each on 4 vCPUs (Intel Xeon).", "r²SCAN relaxation of the glass in our DFT code, 6 runs (108 atoms): 94 to 515 s each on 16 vCPUs (AMD EPYC, Intel Xeon).", "levels of the glass in our DFT code, once with HSE06 and twice with dielectric-dependent PBE0, 6 runs (108 atoms): 250 to 481 s each on 16 vCPUs (AMD EPYC).", "melt and quench of the insulator on the channel with PET-MAD, 10 runs (285 atoms): 736 to 1,942 s each on 16 vCPUs (AMD EPYC, Intel Xeon).", "r²SCAN relaxation of the stack in our DFT code, 10 runs (375 atoms): 275 to 1,106 s each on 16 vCPUs (AMD EPYC, Intel Xeon)."]}